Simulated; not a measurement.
{"formula": "BaSrMgSbP", "space_group": "Cmc2_1", "property": "piezoelectric response", "method": {"name": "r²SCAN+rVV10, from the Berry phases and stresses of strained cells, the Born charges and the vibrations at Γ, at 0 K, with the response to a field in r²SCAN", "program": "dft", "known_error": "In our tests of r²SCAN on three crystals like wurtzite, d₃₃ was 2 to 20% from the measured one, and a soft crystal's coefficients, or those whose electrons' and atoms' parts largely cancel, can be much further off."}, "notes": ["The coefficients are the independent ones of one domain, in Voigt's notation, with x along a and y in the plane of a and b. e is for a held strain, and d for a free crystal. Both change sign in the inverted crystal.", "The values leave out spin–orbit coupling.", "The remaining notes are on the crystal's structure and ground state.", "Without spin–orbit coupling, a narrow gap in r²SCAN+rVV10 of a compound of Sb, Te, Hg or Tl can be too wide as well as too narrow."], "structure": {"cell": {"a": 4.579, "b": 17.342, "c": 8.055}, "sites": [["Ba", "4a", 0, 0.2185, 0], ["Sr", "4a", 0, 0.0365, 0.3668], ["Mg", "4a", 0, 0.4062, 0.2059], ["Sb", "4a", 0, 0.4329, 0.572], ["P", "4a", 0, 0.1592, 0.6277]], "relaxed_in": "r²SCAN+rVV10", "starting_structure": "a calculated one from the Open Quantum Materials Database"}, "values": {"largest_longitudinal_e_C_per_m2": 0.54, "largest_longitudinal_d_pC_per_N": 14.4, "largest_shear_d_pC_per_N": 25.0, "size_of_hydrostatic_d_pC_per_N": 3.9, "largest_longitudinal_g_mV_m_per_N": 98.5, "largest_thickness_coupling_k2_percent": 3.5, "largest_shear_thickness_coupling_k2_percent": 7.1, "largest_clamped_film_e31f_C_per_m2": 0.7, "largest_harvesting_figure_GPa": 3.6, "e_C_per_m2": {"e15": -0.02, "e24": 0.42, "e31": -0.19, "e32": 0.65, "e33": -0.17}, "d_pC_per_N": {"d15": -0.7, "d24": 25.0, "d31": -5.7, "d32": 14.8, "d33": -5.3}, "elastic_constants_GPa": {"C11": 83.6, "C12": 28.8, "C13": 27.8, "C22": 62.3, "C23": 21.8, "C33": 62.9, "C44": 16.6, "C55": 33.5, "C66": 34.6}}, "ground_state": {"method": "r²SCAN+rVV10", "program": "dft", "energy_above_hull_meV_per_atom": 19, "magnetic_order": "none"}, "notes_on_the_results": {"notes": ["The longitudinal e is largest in size along (x, y, z) = (0.00, 0.84, 0.55), at +0.54 C/m². Of that, −0.01 comes from the electrons with the atoms held, and +0.55 from the atoms' shifts.", "A plate's most nearly longitudinal thickness vibration has a coupling k² of up to 3.5%, with the plate's normal along (x, y, z) = (0.00, 0.83, 0.56). Along it, the static permittivity with the cell held is 15.3, and the stiffness against stretching is 59 GPa. A shear thickness vibration's k² is up to 7.1%, with the normal along b. Its motion is along (x, y, z) = (0.00, 0.00, 1.00), with an e of 0.42 C/m² in size and a stiffness at zero field of 16.6 GPa. The static permittivity along that normal is 15.3.", "In a film that its substrate holds in the plane, the transverse coefficient e₃₁,f, which is the charge on its faces for a stretch in the plane, is up to 0.70 C/m² in size, with the film's normal along c. With that normal, e₃₁,f is +0.70 C/m² for a stretch along (x, y, z) = (0.00, 1.00, 0.00), against −0.12 for one across that. Of the +0.70, −0.02 comes from the electrons with the atoms held, and +0.72 from the atoms' shifts, to which the vibration at 46 cm⁻¹ (50% Ba and 36% Sb, by kinetic energy) gives +0.36. The harvesting figure e₃₁,f²/ε is up to 3.6 GPa, with the normal along c, where the film's relative permittivity is 15.3.", "In size, the largest longitudinal d is 14.4 pC/N, along (x, y, z) = (0.00, 0.84, 0.54). The largest voltage coefficient g of a plate with electrodes on its faces, which is d over the free crystal's permittivity, both along its normal, is 98.5 mV m/N, along (x, y, z) = (0.00, 0.84, 0.54). The largest shear coefficient of any cut is 25.0 pC/N in size, with the field along b, and the shear in a plane that contains the field. The hydrostatic coefficient, which is the polarisation that an equal pressure on all sides gives, is 3.9 pC/N in size. For a field along the polar axis, in whichever sense gives the larger result, the least of the three principal strain coefficients is −5.7 pC/N."]}, "run_times": {"this_property": ["r²SCAN+rVV10 finite-difference Γ-point phonons with their ground state (10 atoms, 80 k-points): 73 s on 16 vCPUs (AMD EPYC).", "r²SCAN DFPT permittivity and Born charges with their ground state (10 atoms, 80 k-points, 640-point k-mesh for the density and further k-points of its own for the field's response): 97 s on 16 vCPUs (AMD EPYC).", "r²SCAN+rVV10 single point with Berry-phase polarisation (10 atoms, 196 k-points): 30 s on 4 vCPUs (AMD EPYC).", "r²SCAN+rVV10 single point with Berry-phase polarisation, 6 runs (10 atoms, 196 k-points): 12 to 18 s each on 16 vCPUs (AMD EPYC), summing to 85 s.", "Together these used 70 vCPU-minutes."]}}